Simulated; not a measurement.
{"formula": "TaNbPd", "space_group": "I4mm", "property": "orbital make-up of the electronic states", "method": {"name": "r²SCAN, with Löwdin's projections of the states", "program": "our DFT code", "known_error": "In our tests on 61 crystals, our DFT code and VASP agreed within 0.05 eV on a centre and 1 point on a share nine times in ten, but another choice of orbitals often changes a share by 10 to 60% of itself, and typically moves a centre by 0.1 eV, or by 0.3 for an early metal's d and 0.7 for a metal's p."}, "notes": ["Our DFT code projects the states on free atoms' orbitals, made orthogonal by Löwdin's method, and our own script averages over energy, so counts and shares are approximate.", "A shell's centre is the mean energy of the middle 80% of its filled states, over all its element's atoms, and its marks are the means around their 10% and 90% points. Its count includes its share of the bonds, so a formally empty shell has one too.", "Energies are from the Fermi level, and states are counted down to −12 eV, or −17 for Ta 5d and Nb 4d. A shell may have gaps between its marks, so its centre is a mean and needn't be a level. Weight in a distant band can pull a mark far out, and the centre too.", "Densities of states are of both spins, and are converged to about 5%, except beside narrow peaks and in dips. Those at the Fermi level are averaged over about 0.1 eV, so beside a steep edge they take in its tail.", "The rest of the states lies in shells that aren't named, such as most elements' outer s, or in no orbital, as between the atoms. Most metals' empty p shells aren't projected on, so their neighbours' counts and shares take in part of that weight.", "These states are calculated without spin–orbit coupling, which would split Ta 5d."], "caution": "The crystal's structure or ground state is in some doubt; see the notes after the results.", "structure": {"cell": {"a": 2.804, "c": 12.807}, "sites": [["Ta", "2a", 0, 0, 0], ["Nb", "2a", 0, 0, 0.3228], ["Pd", "2a", 0, 0, 0.659]], "relaxed_in": "r²SCAN", "starting_structure": "a calculated one from the Alexandria database"}, "values": {"filled_shells": {"Ta 5d": {"electrons_per_atom": 4.0, "centre_eV": -2.11, "lower_mark_eV": -4.7, "upper_mark_eV": -0.4}, "Nb 4d": {"electrons_per_atom": 4.2, "centre_eV": -1.99, "lower_mark_eV": -4.5, "upper_mark_eV": -0.4}, "Pd 4d": {"electrons_per_atom": 9.2, "centre_eV": -3.64, "lower_mark_eV": -5.1, "upper_mark_eV": -1.7}}, "states_at_the_fermi_level_per_eV_per_atom": 0.85, "mean_states_per_eV_per_atom_in_ranges_from_the_fermi_level": {"−1.5 to 0 eV": 1.04, "−0.3 to 0 eV": 0.83, "0 to 0.3 eV": 0.73, "0 to 1.5 eV": 0.62}, "shares_at_the_fermi_level_percent": {"Ta 5d": 40, "Nb 4d": 38, "Pd 4d": 7, "the rest": 15}, "states_at_the_fermi_level_per_eV_per_atom_of_its_element": {"Ta 5d": 1.01, "Nb 4d": 0.98, "Pd 4d": 0.17}}, "ground_state": {"method": "r²SCAN", "program": "our DFT code", "energy_above_hull_meV_per_atom": 43, "magnetic_order": "none"}, "notes_on_the_results": {"notes": ["Within 1.5 eV of the Fermi level the density of states, per eV and atom and averaged over about 0.1 eV, is highest (1.57) at −1.10 eV. Within 1.5 eV of the Fermi level it is lowest (0.47) at +0.50 eV.", "The remaining notes are on the crystal's structure and ground state.", "The crystal lies 43 meV per atom above another structure of this formula, one from Alexandria in space group P4/nmm."]}, "run_times": {"this_property": ["Our DFT code, r²SCAN single point with density of states (3 atoms, 13×13×13 k-mesh, 24×24×24 k-mesh for the density of states): 78 s on 4 vCPUs (Intel Xeon)."]}}